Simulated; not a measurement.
{"material": "monolayer PbI₂ on Cu₃Au(111)", "family": "contacts to monolayer semiconductors", "design": {"channel": "PbI2", "contact": "Cu3Au", "face": null}, "system": "monolayer PbI₂ on Cu₃Au(111)", "channel": "PbI₂", "contact": "Cu₃Au", "contact_structure": "L1₂", "contact_face": "(111)", "method": "One unstrained sheet on a slab of the contact, relaxed in r²SCAN+rVV10 by our DFT code, with 0.1 eV of Gaussian smearing, from a structure that the learned potential PET-MAD had chosen and relaxed. The Fermi level and the electrostatic potential are from r²SCAN+rVV10 single points in our DFT code. The work of separation is from r²SCAN+rVV10 single points on the whole and its two parts, in our DFT code. The free sheet's HSE06 band edges, from our DFT code, with spin–orbit shifts from HSE06 runs with and without the coupling in our DFT code, are placed by the electrostatic potential at the sheet's innermost atoms. The values are the cells' weighted mean. The check against measurements used spin–orbit shifts from r²SCAN+rVV10 in VASP, and wasn't repeated with the shifts that are used here.", "check_against_measurements": {"summary": "Against published spectra of 18 monolayers on clean conductors (such as those of Bruix et al.), hole barriers were 0.20 eV off (root mean square, and 0.64 at worst), and the change from one channel to another 0.13 eV off, while three monolayer transistors' electron barriers (Xing et al. and Liu et al.) were 0.16 to 0.63 eV under the calculated ones. The change from one contact to another is much less sure: in those spectra it was 0.23 eV off, no better than predicting no change (0.20), and in devices, mostly of thicker flakes that were calculated as one sheet, it was 0.34 eV off against 0.42, a gain that rests on one laboratory's series, with only 5 of 14 large calculated changes measured at half their size or more. One more measured contact gave no result, as its relaxation didn't settle. A later comparison, with one spectrum each of MoSSe, WSSe, PtTe₂, phosphorene, arsenene and PbI₂ (such as that of Sakano et al.), was worse: their hole barriers were 0.38 eV off (0.73 for phosphorene), and a change of channel 0.41 eV, against 0.73 for predicting none. Beyond those, only the dichalcogenides of Mo and W, PtSe₂, InSe and GaSe were compared. The other properties, the metallic compounds and most of the other contacts weren't.", "properties": {"electron barrier": {"bar": "missed, with an error of 0.23 eV in a change of contact in spectra, against 0.20 for predicting no change, though it met the bar in devices and, over all the spectra, for a change of channel", "least_change_taken_as_resolved": "0.45 eV"}, "hole barrier": {"bar": "missed, with an error of 0.23 eV in a change of contact in spectra, against 0.20 for predicting no change, though it met the bar in devices and, over all the spectra, for a change of channel", "least_change_taken_as_resolved": "0.45 eV"}}, "failed": {"a barrier's change between two contacts, against spectra": "an error in a change of 0.23 eV, against a bar of 0.40 and 0.20 for predicting no change, though it beat that against devices"}}, "limits": "This is an ideal, clean and static contact to an undoped sheet, unlike a metal that is evaporated straight onto one. The free sheet's edges are moved rigidly, which leaves out the contact's screening of the gap and the mixing of their states. Barriers read from transistors can be far lower. Only pure Fe, Co and Ni have spin, and no charge density wave is looked for, though a contact's free top layer can relax into one. The sheet can shift one thin slab's work function by up to about 0.3 eV.", "caution": "Some of these results are doubtful; see the notes after them.", "definitions": "The electron barrier is the sheet's conduction edge less the Fermi level, and the hole barrier the Fermi level less its valence edge. The spacing is between the two facing planes of atoms. The work of separation parts the two without letting either relax.", "free_sheet": {"structure": "1T", "lattice_A": [4.556, 4.556], "ionisation_energy_eV": 6.732, "electron_affinity_eV": 4.278}, "values": {"electron_barrier_eV": -0.139, "hole_barrier_eV": 2.593, "work_function_of_slab_underside_eV": 5.0, "vacuum_level_change_on_adding_sheet_eV": -0.897, "rigid_work_of_separation_J_per_m2": 0.399, "spacing_between_outer_planes_A": 3.006}, "cells": [{"contact_thickness": "5 planes", "contact_strains": [0.0008, 0.0008], "area_A2": 71.9, "weight": 0.5, "values": {"electron_barrier_eV": -0.139, "hole_barrier_eV": 2.593, "work_function_of_slab_underside_eV": 4.998, "vacuum_level_change_on_adding_sheet_eV": -0.897, "rigid_work_of_separation_J_per_m2": 0.4, "spacing_between_outer_planes_A": 3.005}, "largest_force_eV_per_A": 0.032, "structure_from_learned_potential": {"cell_A": [[9.111, 0.0, 0.0], [-4.556, 7.891, 0.0], [0.0, 0.0, 29.578]], "symbols": ["I", "Pb", "I", "I", "Pb", "I", "I", "Pb", "I", "I", "Pb", "I", "Au", "Au", "Au", "Cu", "Cu", "Cu", "Cu", "Cu", "Cu", "Cu", "Cu", "Cu", "Au", "Au", "Au", "Cu", "Cu", "Cu", "Cu", "Cu", "Cu", "Cu", "Cu", "Cu", "Au", "Au", "Au", "Cu", "Cu", "Cu", "Cu", "Cu", "Cu", "Cu", "Cu", "Cu", "Au", "Au", "Au", "Cu", "Cu", "Cu", "Cu", "Cu", "Cu", "Cu", "Cu", "Cu", "Au", "Au", "Au", "Cu", "Cu", "Cu", "Cu", "Cu", "Cu", "Cu", "Cu", "Cu"], "positions_A": [[4.558, 5.271, 22.51], [4.578, 7.88, 20.588], [6.891, 6.578, 18.675], [2.332, 9.195, 22.514], [2.315, 11.847, 20.672], [4.542, 10.532, 18.673], [9.144, 5.251, 22.578], [9.142, 7.857, 20.668], [11.415, 6.519, 18.676], [6.849, 9.172, 22.515], [6.829, 11.824, 20.657], [9.147, 10.505, 18.836], [0.004, 0.002, 15.735], [4.558, 2.632, 15.717], [0.003, 5.262, 15.732], [4.614, 5.266, 15.625], [0.058, 7.887, 15.628], [0.035, 2.632, 15.707], [2.263, 6.606, 15.708], [2.248, 1.363, 15.626], [-2.299, 3.996, 15.63], [2.247, 3.899, 15.63], [-2.292, 6.545, 15.709], [6.81, 1.262, 15.625], [3.037, 5.26, 13.531], [3.037, 0.0, 13.531], [-1.519, 2.63, 13.531], [3.037, 2.63, 13.539], [-1.519, 5.26, 13.539], [3.037, 7.891, 13.539], [0.759, 3.945, 13.539], [5.315, 6.576, 13.539], [5.315, 1.315, 13.539], [0.759, 1.315, 13.539], [5.315, 3.945, 13.539], [0.759, 6.576, 13.539], [1.519, 2.63, 11.375], [-3.037, 5.26, 11.375], [6.074, 0.0, 11.375], [1.519, 0.0, 11.384], [6.074, 2.63, 11.384], [1.519, 5.26, 11.384], [8.352, 1.315, 11.384], [3.796, 3.945, 11.384], [-0.759, 6.576, 11.384], [3.796, 6.576, 11.384], [3.796, 1.315, 11.384], [-0.759, 3.945, 11.384], [9.112, 0.0, 9.25], [4.556, 2.63, 9.25], [0.0, 5.26, 9.25], [4.556, 5.26, 9.206], [4.556, 0.0, 9.206], [0.0, 2.63, 9.206], [2.278, 6.576, 9.206], [2.278, 1.315, 9.206], [-2.278, 3.945, 9.206], [2.278, 3.945, 9.206], [-2.278, 6.576, 9.206], [6.834, 1.315, 9.206], [3.037, 5.26, 7.0], [3.037, 0.0, 7.0], [-1.519, 2.63, 7.0], [3.037, 2.63, 7.099], [-1.519, 5.26, 7.099], [7.593, 0.0, 7.099], [0.759, 3.945, 7.099], [-3.796, 6.576, 7.099], [5.315, 1.315, 7.099], [0.759, 1.315, 7.099], [5.315, 3.945, 7.099], [0.759, 6.576, 7.099]]}, "structure_after_dft": {"cell_A": [[9.111, 0.0, 0.0], [-4.556, 7.891, 0.0], [0.0, 0.0, 29.578]], "symbols": ["I", "Pb", "I", "I", "Pb", "I", "I", "Pb", "I", "I", "Pb", "I", "Au", "Au", "Au", "Cu", "Cu", "Cu", "Cu", "Cu", "Cu", "Cu", "Cu", "Cu", "Au", "Au", "Au", "Cu", "Cu", "Cu", "Cu", "Cu", "Cu", "Cu", "Cu", "Cu", "Au", "Au", "Au", "Cu", "Cu", "Cu", "Cu", "Cu", "Cu", "Cu", "Cu", "Cu", "Au", "Au", "Au", "Cu", "Cu", "Cu", "Cu", "Cu", "Cu", "Cu", "Cu", "Cu", "Au", "Au", "Au", "Cu", "Cu", "Cu", "Cu", "Cu", "Cu", "Cu", "Cu", "Cu"], "positions_A": [[4.562, 5.275, 22.444], [4.578, 7.879, 20.503], [6.889, 6.578, 18.616], [2.332, 9.197, 22.444], [2.327, 11.846, 20.608], [4.553, 10.533, 18.616], [9.139, 5.249, 22.535], [9.14, 7.848, 20.607], [11.404, 6.529, 18.615], [6.842, 9.166, 22.443], [6.827, 11.835, 20.605], [9.139, 10.509, 18.773], [-0.001, -0.0, 15.7], [4.554, 2.63, 15.706], [-0.0, 5.26, 15.701], [4.604, 5.262, 15.614], [0.05, 7.89, 15.611], [0.032, 2.63, 15.674], [2.261, 6.604, 15.674], [2.252, 1.357, 15.614], [-2.303, 3.989, 15.61], [2.252, 3.903, 15.611], [-2.295, 6.548, 15.674], [6.81, 1.273, 15.614], [3.037, 5.26, 13.517], [3.037, 0.0, 13.517], [-1.519, 2.63, 13.517], [3.037, 2.63, 13.532], [-1.519, 5.26, 13.532], [3.037, 7.891, 13.532], [0.759, 3.945, 13.532], [5.315, 6.576, 13.532], [5.315, 1.315, 13.532], [0.759, 1.315, 13.532], [5.315, 3.945, 13.532], [0.759, 6.576, 13.532], [1.519, 2.63, 11.385], [-3.037, 5.26, 11.385], [6.074, 0.0, 11.385], [1.519, 0.0, 11.393], [6.074, 2.63, 11.393], [1.519, 5.26, 11.393], [8.352, 1.315, 11.393], [3.796, 3.945, 11.393], [-0.759, 6.576, 11.393], [3.796, 6.576, 11.393], [3.796, 1.315, 11.393], [-0.759, 3.945, 11.393], [9.112, 0.0, 9.278], [4.556, 2.63, 9.278], [0.0, 5.26, 9.278], [4.556, 5.26, 9.236], [4.556, 0.0, 9.236], [0.0, 2.63, 9.236], [2.278, 6.576, 9.236], [2.278, 1.315, 9.236], [-2.278, 3.945, 9.236], [2.278, 3.945, 9.236], [-2.278, 6.576, 9.236], [6.834, 1.315, 9.236], [3.037, 5.26, 7.057], [3.037, 0.0, 7.057], [-1.519, 2.63, 7.057], [3.037, 2.63, 7.136], [-1.519, 5.26, 7.136], [7.593, 0.0, 7.136], [0.759, 3.945, 7.136], [-3.796, 6.576, 7.136], [5.315, 1.315, 7.136], [0.759, 1.315, 7.136], [5.315, 3.945, 7.136], [0.759, 6.576, 7.136]]}}, {"contact_thickness": "6 planes", "contact_strains": [0.0008, 0.0008], "area_A2": 71.9, "weight": 0.5, "values": {"electron_barrier_eV": -0.139, "hole_barrier_eV": 2.593, "work_function_of_slab_underside_eV": 5.002, "vacuum_level_change_on_adding_sheet_eV": -0.897, "rigid_work_of_separation_J_per_m2": 0.399, "spacing_between_outer_planes_A": 3.007}, "largest_force_eV_per_A": 0.037, "structure_from_learned_potential": {"cell_A": [[9.111, 0.0, 0.0], [-4.556, 7.891, 0.0], [0.0, 0.0, 31.748]], "symbols": ["I", "Pb", "I", "I", "Pb", "I", "I", "Pb", "I", "I", "Pb", "I", "Au", "Au", "Au", "Cu", "Cu", "Cu", "Cu", "Cu", "Cu", "Cu", "Cu", "Cu", "Au", "Au", "Au", "Cu", "Cu", "Cu", "Cu", "Cu", "Cu", "Cu", "Cu", "Cu", "Au", "Au", "Au", "Cu", "Cu", "Cu", "Cu", "Cu", "Cu", "Cu", "Cu", "Cu", "Au", "Au", "Au", "Cu", "Cu", "Cu", "Cu", "Cu", "Cu", "Cu", "Cu", "Cu", "Au", "Au", "Au", "Cu", "Cu", "Cu", "Cu", "Cu", "Cu", "Cu", "Cu", "Cu", "Au", "Au", "Au", "Cu", "Cu", "Cu", "Cu", "Cu", "Cu", "Cu", "Cu", "Cu"], "positions_A": [[2.298, 6.54, 24.676], [2.278, 9.202, 22.835], [4.589, 7.888, 21.003], [0.03, 10.521, 24.748], [0.039, 13.123, 22.825], [2.301, 11.778, 20.836], [6.889, 6.571, 24.68], [6.878, 9.221, 22.835], [9.111, 7.9, 20.843], [4.572, 10.536, 24.681], [4.58, 13.142, 22.752], [6.893, 11.846, 20.84], [0.002, 0.002, 17.887], [4.559, 2.632, 17.9], [0.003, 5.262, 17.904], [4.612, 5.257, 17.794], [0.036, 7.893, 17.87], [0.059, 2.636, 17.789], [2.247, 6.624, 17.789], [2.257, 1.366, 17.795], [-2.293, 3.976, 17.871], [2.264, 3.915, 17.87], [-2.301, 6.524, 17.789], [6.804, 1.271, 17.795], [3.037, 5.26, 15.693], [3.037, 0.0, 15.693], [-1.519, 2.63, 15.693], [3.037, 2.63, 15.706], [-1.519, 5.26, 15.706], [3.037, 7.891, 15.706], [0.759, 3.945, 15.706], [5.315, 6.576, 15.706], [5.315, 1.315, 15.706], [0.759, 1.315, 15.706], [5.315, 3.945, 15.706], [0.759, 6.576, 15.706], [1.519, 2.63, 13.543], [-3.037, 5.26, 13.543], [6.074, 0.0, 13.543], [1.519, 0.0, 13.545], [6.074, 2.63, 13.545], [1.519, 5.26, 13.545], [8.352, 1.315, 13.545], [3.796, 3.945, 13.545], [-0.759, 6.576, 13.545], [3.796, 6.576, 13.545], [3.796, 1.315, 13.545], [-0.759, 3.945, 13.545], [9.112, 0.0, 11.379], [4.556, 2.63, 11.379], [0.0, 5.26, 11.379], [4.556, 5.26, 11.384], [4.556, 0.0, 11.384], [0.0, 2.63, 11.384], [2.278, 6.576, 11.384], [2.278, 1.315, 11.384], [-2.278, 3.945, 11.384], [2.278, 3.945, 11.384], [-2.278, 6.576, 11.384], [6.834, 1.315, 11.384], [3.037, 5.26, 9.252], [3.037, 0.0, 9.252], [-1.519, 2.63, 9.252], [3.037, 2.63, 9.206], [-1.519, 5.26, 9.206], [7.593, 0.0, 9.206], [0.759, 3.945, 9.206], [-3.796, 6.576, 9.206], [5.315, 1.315, 9.206], [0.759, 1.315, 9.206], [5.315, 3.945, 9.206], [0.759, 6.576, 9.206], [1.519, 2.63, 7.0], [6.074, 5.26, 7.0], [6.074, 0.0, 7.0], [1.519, 0.0, 7.102], [6.074, 2.63, 7.102], [1.519, 5.26, 7.102], [8.352, 1.315, 7.102], [3.796, 3.945, 7.102], [-0.759, 6.576, 7.102], [3.796, 6.576, 7.102], [3.796, 1.315, 7.102], [-0.759, 3.945, 7.102]]}, "structure_after_dft": {"cell_A": [[9.111, 0.0, 0.0], [-4.556, 7.891, 0.0], [0.0, 0.0, 31.748]], "symbols": ["I", "Pb", "I", "I", "Pb", "I", "I", "Pb", "I", "I", "Pb", "I", "Au", "Au", "Au", "Cu", "Cu", "Cu", "Cu", "Cu", "Cu", "Cu", "Cu", "Cu", "Au", "Au", "Au", "Cu", "Cu", "Cu", "Cu", "Cu", "Cu", "Cu", "Cu", "Cu", "Au", "Au", "Au", "Cu", "Cu", "Cu", "Cu", "Cu", "Cu", "Cu", "Cu", "Cu", "Au", "Au", "Au", "Cu", "Cu", "Cu", "Cu", "Cu", "Cu", "Cu", "Cu", "Cu", "Au", "Au", "Au", "Cu", "Cu", "Cu", "Cu", "Cu", "Cu", "Cu", "Cu", "Cu", "Au", "Au", "Au", "Cu", "Cu", "Cu", "Cu", "Cu", "Cu", "Cu", "Cu", "Cu"], "positions_A": [[2.291, 6.536, 24.604], [2.278, 9.21, 22.765], [4.589, 7.884, 20.934], [0.032, 10.515, 24.694], [0.032, 13.115, 22.765], [2.3, 11.789, 20.775], [6.894, 6.574, 24.606], [6.886, 9.219, 22.768], [9.105, 7.908, 20.777], [4.562, 10.541, 24.606], [4.582, 13.144, 22.662], [6.896, 11.848, 20.776], [-0.002, -0.0, 17.86], [4.555, 2.63, 17.849], [-0.001, 5.26, 17.848], [4.608, 5.26, 17.77], [0.032, 7.89, 17.836], [0.051, 2.63, 17.773], [2.251, 6.619, 17.773], [2.251, 1.36, 17.77], [-2.295, 3.973, 17.836], [2.261, 3.917, 17.836], [-2.304, 6.531, 17.773], [6.807, 1.27, 17.77], [3.037, 5.26, 15.679], [3.037, 0.0, 15.679], [-1.519, 2.63, 15.679], [3.037, 2.63, 15.69], [-1.519, 5.26, 15.69], [3.037, 7.891, 15.69], [0.759, 3.945, 15.69], [5.315, 6.576, 15.69], [5.315, 1.315, 15.69], [0.759, 1.315, 15.69], [5.315, 3.945, 15.69], [0.759, 6.576, 15.69], [1.519, 2.63, 13.547], [-3.037, 5.26, 13.547], [6.074, 0.0, 13.547], [1.519, 0.0, 13.545], [6.074, 2.63, 13.545], [1.519, 5.26, 13.545], [8.352, 1.315, 13.545], [3.796, 3.945, 13.545], [-0.759, 6.576, 13.545], [3.796, 6.576, 13.545], [3.796, 1.315, 13.545], [-0.759, 3.945, 13.545], [9.112, 0.0, 11.394], [4.556, 2.63, 11.394], [0.0, 5.26, 11.394], [4.556, 5.26, 11.403], [4.556, 0.0, 11.403], [0.0, 2.63, 11.403], [2.278, 6.576, 11.403], [2.278, 1.315, 11.403], [-2.278, 3.945, 11.403], [2.278, 3.945, 11.403], [-2.278, 6.576, 11.403], [6.834, 1.315, 11.403], [3.037, 5.26, 9.282], [3.037, 0.0, 9.282], [-1.519, 2.63, 9.282], [3.037, 2.63, 9.242], [-1.519, 5.26, 9.242], [7.593, 0.0, 9.242], [0.759, 3.945, 9.242], [-3.796, 6.576, 9.242], [5.315, 1.315, 9.242], [0.759, 1.315, 9.242], [5.315, 3.945, 9.242], [0.759, 6.576, 9.242], [1.519, 2.63, 7.069], [6.074, 5.26, 7.069], [6.074, 0.0, 7.069], [1.519, 0.0, 7.142], [6.074, 2.63, 7.142], [1.519, 5.26, 7.142], [8.352, 1.315, 7.142], [3.796, 3.945, 7.142], [-0.759, 6.576, 7.142], [3.796, 6.576, 7.142], [3.796, 1.315, 7.142], [-0.759, 3.945, 7.142]]}}], "notes_on_the_results": {"notes": ["a negative electron barrier means that there is none, and its size is overstated, by up to 0.62 eV, since in the slab's own method, which has no spin–orbit coupling, that band begins to fill so much later"]}, "run_times": ["starting structure from the learned potential PET-MAD, 2 runs (72 to 84 atoms): 30 to 42 s each on 16 vCPUs (AMD EPYC).", "r²SCAN+rVV10 relaxation in our DFT code, 2 runs (72 to 84 atoms): 286 to 346 s each on 16 vCPUs (AMD EPYC).", "r²SCAN+rVV10 single point in our DFT code, 2 runs (72 to 84 atoms): 133 to 360 s each on 60 vCPUs (AMD EPYC).", "r²SCAN+rVV10 single points on the whole and its two parts in our DFT code, 2 runs (72 to 84 atoms): 135 to 171 s each on 16 vCPUs (AMD EPYC).", "HSE06 run on the free sheet of PbI₂ for its spin–orbit shifts, without the coupling, started from r²SCAN, in our DFT code (3 atoms): 760 s on 16 vCPUs (Intel Xeon).", "HSE06 run on the free sheet of PbI₂ for its spin–orbit shifts, with the coupling, started from r²SCAN, in our DFT code (3 atoms): 3,174 s on 16 vCPUs (Intel Xeon)."]}